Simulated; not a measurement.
{"formula": "NaV(NH3)O3", "space_group": "P6_3", "property": "refractive index and optical absorption", "method": {"name": "r²SCAN by independent particles, moved to HSE06's gap, without excitons, local fields, phonons or spin–orbit coupling", "program": "dft", "known_error": "In our tests on 54 crystals with direct gaps over 1.2 eV, it missed the refractive index measured below the gap by 3% on average, while Abbe numbers were about a quarter too high, and absorption near the edge was often only half the measured."}, "notes": ["The onsets share the error of HSE06's gap. In our tests on 35 oxides of early transition metals to which it gave over 4 eV, HSE06's gap was always wider than the measured one, mostly an edge of absorption, by 1.0 eV on average.", "Coordinates of k are in the reciprocal axes of the conventional cell.", "The remaining notes are on the crystal's structure and ground state.", "In a chromate or an alkali metal's vanadate, the gap in r²SCAN can be too wide, as four were by 15 to 23% in our tests."], "values": {"refractive_index_at_long_wavelengths": 1.76, "electronic_permittivity": 3.11, "refractive_index_at_589_nm": 1.8, "refractive_index_at_589_nm_by_polarisation": {"across c": 1.89, "along c": 1.61}, "birefringence_at_long_wavelengths": 0.253, "birefringence_at_589_nm": 0.275, "abbe_number": 32, "onset_of_direct_absorption_at_1_per_μm_eV": 5.52, "onset_above_band_gap_eV": 0.12, "onset_of_direct_absorption_at_10_per_μm_eV": 5.55, "direct_absorption_at_589_nm_per_μm": 0, "efficiency_of_an_ideal_solar_cell_0.5_μm_thick_by_direct_absorption_percent": 0.0}, "structure": {"cell": {"a": 5.979, "c": 6.181}, "sites": [["Na", "2a", 0, 0, 0], ["V", "2b", "1/3", "2/3", 0.1771], ["O", "6c", 0.1516, 0.3584, 0.251], ["N", "2b", "1/3", "2/3", 0.8503], ["H", "6c", 0.17, 0.6642, 0.7945]], "relaxed_in": "r²SCAN", "starting_structure": "a calculated one from the Open Quantum Materials Database"}, "ground_state": {"method": "r²SCAN", "program": "dft", "energy_above_hull_meV_per_atom": 9, "magnetic_order": "none"}, "notes_on_the_results": {"notes": ["Every transition is moved up by 1.32 eV, which makes the least direct gap 5.52 eV, as in HSE06. The band gap in HSE06 is 5.40 eV, and without phonons nothing is absorbed between the two.", "The transition across r²SCAN's least direct gap, at a point near k = (0.05, 0, 0.29), is weak: its Kane energy 2|p|²/m is 0.21 eV, as a mean over polarisations (0.32 across c and 0.00 along c). That is summed over the 2 transitions within about 0.03 eV of the lowest. The first transition at that point whose mean Kane energy is 1 eV or more lies 1.56 eV higher. But absorption is strong just above that gap, so the transition across the least direct gap doesn't describe the edge.", "The polarisations' onsets lie close together: their spread, from where one reaches 1 per μm to where all do, is 0.02 eV.", "Up to 13 eV, the mean ε₂, smoothed by 0.1 eV, has 6 peaks, of which the lowest in energy and the most prominent are 2.0 at 5.7 eV, 3.4 at 6.2 eV, 5.4 at 7.8 eV and 5.3 at 9.5 eV."]}, "run_times": {"this_property": ["HSE06 single point with band energies (18 atoms, 48 k-points, bands at 5 k-points): 42 s on 16 vCPUs (Intel Xeon).", "r²SCAN single point with independent-particle optics (18 atoms, 5×5×5 k-mesh, 104 bands, k·p interpolation between the k-points): 31 s on 4 vCPUs (Intel Xeon).", "r²SCAN single point with independent-particle optics (18 atoms, 5×5×5 k-mesh, 1 k-point for the optics, 39 empty bands): 15 s on 4 vCPUs (Intel Xeon).", "Together these used 14 vCPU-minutes."]}}